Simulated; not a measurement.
{"formula": "Pt7Ag3", "space_group": "Amm2", "property": "Bader charges", "method": {"name": "r²SCAN, with Bader's analysis of the density", "program": "our DFT code", "known_error": "In our tests on over 100 crystals, our DFT code's and VASP's mean charges of an element differed by 0.01 e in the median, and by about 0.3 e at most, in perchlorates, where our DFT code's match a calculation with all the electrons."}, "notes": ["Sites are numbered by element in the order of the structure's list, and are given only where an element's atoms differ by 0.05 e or more.", "A Bader charge is not an oxidation state: in a salt it's usually smaller, and in an alloy it also counts how the atoms share the space.", "Our own script averages the atoms' charges, and gives any maximum of the density on a bond between two like atoms of a non-metal or metalloid to those atoms.", "Electrons between the atoms, as in an electride, count as an atom's unless the density has a maximum there.", "The values leave out spin–orbit coupling."], "structure": {"cell": {"a": 4.01, "b": 3.976, "c": 19.75}, "sites": [["Pt", "2a", 0, 0, 0], ["Pt", "2a", 0, 0, 0.1967], ["Pt", "2a", 0, 0, 0.399], ["Pt", "2a", 0, 0, 0.5974], ["Pt", "2b", 0.5, 0, 0.101], ["Pt", "2b", 0.5, 0, 0.2955], ["Pt", "2b", 0.5, 0, 0.6979], ["Ag", "2a", 0, 0, 0.7989], ["Ag", "2b", 0.5, 0, 0.498], ["Ag", "2b", 0.5, 0, 0.8977]], "relaxed_in": "r²SCAN", "starting_structure": "a calculated one from the Alexandria database"}, "values": {"mean_charges_e": {"Pt": -0.12, "Ag": 0.27}, "charges_of_unlike_sites_e": {"Pt1": -0.17, "Pt2": -0.06, "Pt3": -0.27, "Pt4": -0.05, "Pt5": -0.05, "Pt6": -0.18, "Pt7": -0.03}, "mean_basin_volumes_Å3": {"Pt": 16.5, "Ag": 14.0}}, "ground_state": {"method": "r²SCAN", "program": "our DFT code", "energy_above_hull_meV_per_atom": 73, "magnetic_order": "none", "kind_of_order_is_decided_in_this_method": false}, "run_times": {"this_property": ["Our DFT code, r²SCAN single point with Bader charges (10 atoms, 560 k-points): 89 s on 4 vCPUs (Intel Xeon)."]}}